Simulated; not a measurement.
{"formula": "MnIr3Al2", "space_group": "P4/mmm", "property": "plasma frequency and Fermi velocity", "method": {"name": "r²SCAN", "program": "The DFT code and BoltzTraP2 26.3.1", "known_error": "In our tests on 28 metals, its plasma frequencies missed the measured ones by 13% in the median and were mostly too high, most of all in the magnets Fe and FeSn, at 1.7 and 2.6 times the measured."}, "notes": ["BoltzTraP2 interpolated the bands from 816 irreducible k-points. The sums over the Fermi surface are at 300 K, without spin–orbit coupling. The plasma frequency is Drude's, unscreened. All electrons are taken to have one mean free path λ, which isn't calculated. Correlations that make electrons heavier are left out.", "These are the figures of the magnetic order that is given, and can change much with that order.", "The remaining notes are on the crystal's structure and ground state.", "r²SCAN can give a metal moments that are too large, or that the real one lacks, and can choose the wrong order."], "caution": "The crystal's structure or ground state is in some doubt; see the notes after the results.", "values": {"plasma_frequency_eV": 4.35, "rms_fermi_velocity_1e5_m_per_s": 6.86, "resistivity_times_mean_free_path_1e-16_ohm_m2": 19.0, "lowest_plasma_frequency_eV": 1.82, "highest_plasma_frequency_eV": 5.17, "resistivity_times_mean_free_path_along_best_axis_1e-16_ohm_m2": 13.7, "resistivity_times_mean_free_path_along_worst_axis_1e-16_ohm_m2": 82.2}, "structure": {"cell": {"a": 3.009, "c": 9.052}, "sites": [["Mn", "1a", 0, 0, 0], ["Ir", "1d", 0.5, 0.5, 0.5], ["Ir", "2h", 0.5, 0.5, 0.175], ["Al", "2g", 0, 0, 0.3324]], "relaxed_in": "r²SCAN", "starting_structure": "a calculated one from the Alexandria database"}, "ground_state": {"method": "r²SCAN", "program": "dft", "energy_above_hull_meV_per_atom": 15, "magnetic_order": "antiferromagnetic"}, "notes_on_the_results": {"notes": ["The plasma frequency is 5.17 eV in the ab plane and 1.82 along c, with a root mean square of 4.35. On their own k-mesh, these sums have 0.21 states per eV and atom at the Fermi level.", "The resistivity times λ is 13.7 × 10⁻¹⁶ Ω m² in the ab plane and 82.2 along c, with a harmonic mean of 19.0.", "The remaining notes are on the crystal's structure and ground state.", "The crystal lies 15 meV per atom above another structure of this formula, one built by analogy with a form of MnNi₃Al₂, in space group P-3m1.", "A non-collinear magnetic order, of which none was calculated, is likely to be lower."]}, "run_times": {"this_property": ["r²SCAN single point with band energies, 8 runs (12 atoms, 512 k-points, spin-polarised): from 12 s (bands at 63 k-points) to 33 s (bands at 320 k-points) on 16 vCPUs, summing to 2.6 min.", "BoltzTraP2, band interpolation and Boltzmann transport, 4 runs (12 atoms, 20 bands): from 17 s (63 irreducible k-points) to 32 s (816 irreducible k-points) on 4 vCPUs (AMD EPYC), summing to 1.7 min.", "Together these used 49 vCPU-minutes."]}}